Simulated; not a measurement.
{"formula": "Bi2TeS2", "space_group": "R3m", "property": "point defect", "of": {"defect": "Te on Bi's site", "site": ["Bi", "3a", 0, 0, 0]}, "method": {"name": "r²SCAN+rVV10 supercell at one k-point, searched from several starting structures in PBEsol, corrected for its size, and set against HSE06's band edges", "program": "VASP 6.6.1, with our DFT code for the band edges and the permittivity, and pydefect 0.10.1 for the correction", "known_error": "This sort of defect wasn't checked systematically, but donors' levels deeper than 0.1 eV were 0.4 eV from measured ones on average, and anion vacancies' 0.6 eV; formation energies were 0.5 eV off for Schottky and Frenkel pairs, nearly all in halides, and a like calculation of neutral oxygen vacancies was 0.8 eV off."}, "notes": ["Charges from +1 to −1 were calculated, in a supercell of 50 atoms whose images lie 10.9 Å apart. There, at one mean-value k-point, away from Γ, VASP relaxed twelve defect structures with PBEsol, and then, with r²SCAN+rVV10, the best at each charge that the defect held. A relaxation stops, often at its first step in the second functional, once it is predicted to gain under 4 meV more in the first or 8 meV in the second, and that gain is counted. One that runs out of steps may have up to 50 meV left. The size correction (after Kumagai and Oba) uses a static permittivity of 14 to 89 by axis. Of two sites it is on the one that is lowest at a charge of +1, by 0.30 eV in PBEsol. Its other charges were started only there, and on another site its levels may differ.", "Only the nearest neighbours are listed, so longer bonds may be left out.", "The remaining notes are on the crystal's structure and ground state.", "The ground state's two gaps alone don't show whether spin–orbit coupling has inverted the bands.", "Without spin–orbit coupling, the gap in r²SCAN+rVV10 of a compound of Pb, Bi or Po can be far wider than the real one, as it is in PbTe and Bi₂Te₃.", "With spin–orbit coupling a gap in r²SCAN+rVV10 is usually too narrow, unless the bands are inverted, so it needn't be nearer the real one than the gap without."], "caution": "Some of these results are doubtful; see the notes after them.", "values": {"host_band_gap_eV": 1.16, "stable_charges": [1, 0], "transition_levels": [{"charges": "+1/0", "above_valence_band_eV": 1.15, "below_conduction_band_eV": 0.0, "kind": "shallow donor"}], "formation_energy_with_fermi_level_at_valence_band_top_eV": {"+1": -0.3, "0": 0.86, "-1": 2.16}, "formation_energy_with_fermi_level_in_mid_gap_eV": 0.28, "growth_for_these_energies": {"favours_the_defect": "most", "chemical_potentials_from_elements_at_0_K_eV": {"Te": 0.0, "Bi": -0.7}, "in_equilibrium_with": ["the phases into which the crystal would decompose, in its place", "elemental Te", "solid Bi₂S₃ from the Materials Project", "solid Bi₂Te₂S from the Materials Project"]}, "opposite_growth": {"chemical_potentials_from_elements_at_0_K_eV": {"Te": -0.47, "Bi": 0.0}, "in_equilibrium_with": ["the phases into which the crystal would decompose, in its place", "solid Bi₂S₃ from the Materials Project", "solid Bi₂Te₂S from the Materials Project", "solid Bi₄Te₃ from the Materials Project"], "adds_to_formation_energy_eV": 1.17}}, "structure": {"cell": {"a": 4.135, "c": 29.173}, "sites": [["Bi", "3a", 0, 0, 0], ["Bi", "3a", 0, 0, 0.2097], ["Te", "3a", 0, 0, 0.3957], ["S", "3a", 0, 0, 0.6035], ["S", "3a", 0, 0, 0.829]], "relaxed_in": "r²SCAN+rVV10", "starting_structure": "a calculated one, made by putting other elements into a structure from the Materials Project or the Crystallography Open Database and relaxing it with the learned potential PET-OMat"}, "ground_state": {"method": "r²SCAN+rVV10", "program": "our DFT code", "energy_above_hull_meV_per_atom": 21, "magnetic_order": "none"}, "notes_on_the_results": {"notes": ["Aligned by the mean electrostatic potential, HSE06's valence-band top lies 0.18 eV below r²SCAN+rVV10's, and its conduction-band bottom 0.06 eV above r²SCAN+rVV10's, whose gap is 0.92 eV with the supercell's settings. These values leave out spin–orbit coupling, which narrows the ground state's gap by 0.73 eV. Unless it is said below, a deep level stays put while those edges move, so its depth changes by that edge's shift.", "The level (+1/0) is shallow: no deeper state of its electron was found by a search that began in PBEsol, and a hydrogen-like model with a calculated band mass of 0.28 free-electron masses binds it by under 0.01 eV. No negative state was found to be stable in the gap (though the crossing (+1/−1) lies only 0.07 eV inside the conduction band).", "At a charge of +1, it has 3 Te at 2.90 Å and 3 S at 2.97 Å, where Bi had 3 Te at 3.00 Å and 3 S at 3.02 Å.", "At a charge of −1 it or the atoms near it can rearrange, but the best such structure that was found misses being stable by 0.15 eV where it comes nearest: it has 2 Te at 2.84 Å and 3 S at 3.01 to 3.24 Å, where Bi had 3 Te at 3.00 Å and 3 S at 3.02 Å (of which 1 Te is now 3.61 Å away).", "These energies put the crystal 21 meV per atom above its competing phases of other formulas, which is within the functional's error, so it is taken as level with them, which narrows the chemical potentials' range or fixes them.", "At a charge of −1 the extra electrons spread widely from each of the search's usual starting structures that settled in PBEsol, whose conduction band lies too low. So four distorted starting structures were relaxed again at a k-point where that band lies 0.39 eV higher. None gave a settled structure with those electrons localised in the gap. A DX centre isn't ruled out.", "With the Fermi level less than 0.30 eV above the valence-band top its energy is below zero, so it would form until it had pushed the Fermi level back."]}, "run_times": {"this_property": ["Our DFT code, r²SCAN single point, 2 runs (5 atoms): 4 s (100 k-points) and 9 s (338 k-points) on 4 vCPUs.", "Our DFT code, r²SCAN single point with band energies, 3 runs (5 atoms): from 5 s (200 k-points, bands at 7 k-points) to 20 s (200 k-points, bands at 104 k-points) on 4 vCPUs (Intel Xeon), summing to 31 s.", "Our DFT code, HSE06 single point with band energies (5 atoms, 121 k-points, bands at 4 k-points): 70 s on 16 vCPUs (Intel Xeon).", "Our DFT code, r²SCAN DFPT Γ-point phonons, permittivity and Born charges with their ground state (5 atoms, 200 k-points, 675-point k-mesh for the density and further k-points of its own for the field's response): 1.7 min on 4 vCPUs (AMD EPYC).", "pydefect, finite-size charge corrections, 11 runs: 2 to 4 s each on 4 vCPUs (AMD EPYC), summing to 35 s.", "Its runs, timed or not, include those on the perfect crystal, and any on an element, but not those behind its hull of competing phases."]}}